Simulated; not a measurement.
{"material": "amorphous SiO₂/largely crystalline HfO₂ with an oxide layer of Tl", "family": "dipole layers between amorphous silica and largely crystalline hafnia", "design": {"dopant": "Tl", "codopant": null, "share": 50}, "added_cations_1e14_per_cm2": {"Tl": 7.26}, "method": "Learned potentials made this structure. NEP89 quenched the two films, and PET-MAD relaxed them, and then, with every mass set to 25 u, melted the middle of the stack at 5000 K, held it at 3200 K for 4.5 ps, cooled it to 1400 K in 9 ps and then to 100 K, and relaxed it. r²SCAN at 500 eV (PAW, Γ point, dipole correction) then relaxed it for up to 12 steps, towards 0.12 eV/Å. Atoms tagged 0 stayed where the potentials put them, and those tagged 2 moved as one body. The undoped stacks' and crystalline oxides' values were calculated beforehand in the DFT code, with the same PAW files. A threshold shift is the vacuum step of a blank, which is the same stack with a layer of HfO₂, less this stack's.", "check_against_measurements": "This method missed its check: for six elements, differences between mean shifts were 0.32 V off, where 0.25 was allowed and predicting no change gives 0.44. That supports a large change's direction, and not its size. The other quantities are unchecked. No measured shift was compared for Tl.", "limits": "There is no silicon channel, gate metal or fixed charge, and the layer was put at the interface by hand. The potentials have no explicit long-range electrostatics. PET-MAD's energies favour large dipoles more than r²SCAN's do, so it probably exaggerates differences between layers. The slab's free faces can set its gap. The melt's height is fixed by an assumed volume for each oxide, which the added thickness mostly repeats.", "note": "This is one small glass. Its step scatters from glass to glass by 0.6 to 1.2 V, depending on the layer, so only the mean of many is a prediction. A state's shares are as the DFT code divides it among the atoms, and another division would give other shares.", "zero_of_the_shifts": "The blank only adds HfO₂ to HfO₂, which should shift nothing, yet its vacuum step lies 0.26 ± 0.05 V from that of the stack with no layer, for an unknown cause. So the zero of these shifts is unsure by about that much, and those from the blank were mostly more negative than the measured ones.", "threshold_shift_of_all_cells_V": {"mean": -1.111, "standard_error": 0.082, "cells": 122, "mean_from_the_stack_with_no_layer": -0.859}, "r2SCAN": {"vacuum_step_hafnia_less_silica_eV": -0.09, "slab_gap_eV": 2.944, "highest_filled_state_shares": {"O": 0.53, "Si": 0.0, "Hf": 0.03, "Tl": 0.43}, "lowest_empty_state_shares": {"O": 0.29, "Si": 0.01, "Hf": 0.03, "Tl": 0.67}, "threshold_shift_V": -0.683, "largest_force_left_eV_per_angstrom": 0.065, "dopants": {"Tl": {"effective_coordination_number": 2.54, "oxygen_bond_angstrom": 2.486, "share_of_its_oxygens_on_Si": 0.21, "share_of_its_oxygens_on_Hf": 0.79}}, "Si_O_Si_bridges": 47, "oxygens_on_one_Si": 2, "O_O_bonds": 0}, "structure_from_the_learned_potentials": {"cell_angstrom": [10.5, 10.5, 29.0], "elements": "O O O O O O Si O O O O Si O Si O O O O O O Si Si O O O Si O O Si Si O O Si O O O Si Si O O O Si O Si O Si O O O O O Si Si Si O O Si Si O Si O Si O Si O O O Si O O O Si O O O Hf O O O Hf Hf Hf O O O Hf Hf O O O O O O O O O O O Hf O O Hf O Hf O Hf O O Hf Hf O O Hf O O Hf Hf Hf O O O O O Hf Hf Hf O O O O O O Hf O O O Hf Hf O O Hf Hf O O O O Tl Tl Tl O Tl Tl Tl Tl Tl O", "tags": "100011010110110101000100011010111101001101001011100110001101101100100010121122221211212212122221111112212112212121122112222121111212211211122212111111111111", "positions_angstrom": [[0.208, 5.443, 12.349], [0.661, 9.747, 8.083], [6.392, 0.08, 5.818], [7.056, 6.276, 7.708], [9.15, 1.08, 11.706], [6.578, 4.433, 9.565], [3.548, 4.322, 8.33], [0.916, 0.247, 12.847], [1.014, 5.761, 5.46], [2.295, 8.659, 10.018], [6.486, 7.903, 13.113], [2.032, 4.522, 5.759], [3.777, 6.959, 11.498], [6.465, 9.328, 9.867], [0.21, 8.219, 5.965], [8.598, 2.07, 9.367], [8.786, 9.761, 6.808], [3.641, 5.401, 9.503], [6.623, 9.384, 8.232], [3.448, 2.837, 8.977], [7.683, 5.137, 8.638], [3.58, 8.51, 11.018], [4.848, 4.446, 7.36], [6.923, 8.059, 5.882], [3.56, 4.6, 5.107], [10.343, 6.01, 9.397], [5.012, 4.497, 11.637], [0.083, 6.417, 7.871], [1.674, 9.986, 9.316], [8.781, 2.547, 7.832], [7.293, 8.104, 10.555], [2.534, 4.561, 11.767], [1.807, 9.395, 13.25], [3.192, 9.397, 12.331], [0.452, 0.403, 5.704], [0.668, 2.742, 11.78], [10.4, 6.648, 6.261], [6.131, 1.59, 6.385], [0.633, 4.655, 9.888], [8.997, 7.456, 12.482], [1.228, 3.154, 5.31], [0.97, 4.306, 11.449], [7.602, 1.926, 6.944], [0.953, 1.858, 6.271], [0.21, 7.194, 10.437], [5.069, 4.354, 5.754], [8.77, 5.767, 9.64], [4.919, 9.09, 10.319], [7.17, 2.848, 11.498], [2.431, 1.623, 6.88], [10.278, 2.245, 7.325], [0.28, 1.144, 11.655], [7.921, 1.575, 10.75], [3.51, 1.493, 8.073], [5.62, 2.829, 5.433], [5.017, 1.381, 7.539], [7.435, 7.29, 12.004], [6.563, 4.351, 11.19], [8.871, 6.285, 5.775], [3.761, 5.388, 11.113], [0.863, 0.499, 10.294], [7.275, 6.494, 6.116], [7.276, 5.639, 11.851], [10.487, 7.056, 12.044], [2.263, 4.556, 7.371], [8.531, 4.134, 7.7], [6.938, 0.297, 10.492], [10.399, 9.663, 6.637], [6.222, 5.468, 5.361], [3.064, 0.186, 8.882], [1.002, 8.03, 12.816], [7.186, 9.444, 6.697], [2.177, 9.441, 14.78], [4.04, 10.262, 23.881], [7.75, 9.201, 19.419], [9.39, 8.081, 19.805], [9.277, 2.615, 21.879], [7.537, 7.821, 23.835], [7.542, 10.264, 23.883], [5.788, 3.862, 23.463], [5.807, 2.814, 19.752], [7.539, 1.204, 22.358], [5.84, 4.215, 18.25], [7.457, 1.368, 20.206], [4.038, 2.569, 23.83], [2.164, 3.483, 16.643], [4.043, 6.449, 22.357], [9.29, 0.085, 22.069], [9.564, 4.374, 18.795], [4.037, 5.012, 23.889], [8.84, 1.618, 17.996], [2.283, 2.608, 21.878], [0.543, 5.008, 23.893], [9.285, 7.862, 21.878], [5.792, 0.086, 22.066], [7.731, 5.115, 16.587], [0.518, 9.162, 19.586], [4.078, 6.725, 20.204], [2.365, 2.65, 19.797], [7.539, 6.747, 20.222], [3.729, 4.648, 16.658], [5.792, 9.114, 23.455], [5.785, 2.612, 21.875], [4.128, 5.412, 18.56], [7.538, 5.013, 23.893], [9.142, 2.606, 19.703], [4.024, 9.248, 20.068], [0.533, 2.566, 23.834], [9.287, 3.863, 23.468], [5.81, 8.08, 19.701], [5.791, 5.333, 22.073], [4.024, 1.396, 20.235], [7.54, 6.452, 22.363], [1.817, 4.198, 18.71], [5.601, 9.433, 18.101], [2.293, 9.111, 23.456], [0.543, 6.446, 22.361], [7.316, 0.244, 18.141], [5.686, 1.496, 18.158], [2.299, 7.858, 21.871], [7.532, 2.57, 23.836], [4.047, 7.819, 23.829], [9.291, 5.336, 22.081], [2.283, 8.156, 19.664], [4.039, 1.2, 22.356], [0.48, 5.708, 18.253], [0.565, 6.641, 20.205], [9.307, 6.941, 18.134], [0.523, 1.835, 20.175], [0.548, 7.817, 23.828], [7.506, 3.893, 20.016], [2.291, 5.33, 22.071], [9.29, 9.115, 23.461], [2.711, 1.804, 17.95], [5.785, 6.692, 18.253], [0.541, 10.258, 23.886], [7.605, 5.367, 18.542], [4.062, 0.145, 18.575], [4.047, 3.935, 19.961], [2.288, 0.082, 22.067], [0.538, 1.198, 22.36], [2.289, 3.862, 23.463], [1.943, 2.445, 15.063], [5.792, 7.861, 21.871], [2.667, 9.392, 17.899], [0.731, 4.9, 16.422], [0.898, 10.415, 16.732], [8.978, 1.485, 15.476], [5.976, 3.585, 15.881], [7.635, 10.271, 16.267], [3.41, 2.061, 13.41], [9.362, 4.662, 14.85], [7.565, 7.637, 15.794], [6.128, 10.113, 13.821], [3.648, 7.872, 15.971], [2.365, 6.732, 18.189]]}, "structure_after_r2SCAN": {"cell_angstrom": [10.5, 10.5, 29.0], "elements": "O O O O O O Si O O O O Si O Si O O O O O O Si Si O O O Si O O Si Si O O Si O O O Si Si O O O Si O Si O Si O O O O O Si Si Si O O Si Si O Si O Si O Si O O O Si O O O Si O O O Hf O O O Hf Hf Hf O O O Hf Hf O O O O O O O O O O O Hf O O Hf O Hf O Hf O O Hf Hf O O Hf O O Hf Hf Hf O O O O O Hf Hf Hf O O O O O O Hf O O O Hf Hf O O Hf Hf O O O O Tl Tl Tl O Tl Tl Tl Tl Tl O", "tags": "100011010110110101000100011010111101001101001011100110001101101100100010121122221211212212122221111112212112212121122112222121111212211211122212111111111111", "positions_angstrom": [[0.157, 5.397, 12.349], [0.661, 9.747, 8.083], [6.392, 0.08, 5.818], [7.056, 6.276, 7.708], [9.136, 1.075, 11.688], [6.565, 4.438, 9.55], [3.548, 4.322, 8.33], [0.842, 0.166, 12.842], [1.014, 5.761, 5.46], [2.289, 8.644, 9.987], [6.478, 7.861, 13.142], [2.032, 4.522, 5.759], [3.774, 6.967, 11.482], [6.447, 9.339, 9.872], [0.21, 8.219, 5.965], [8.597, 2.077, 9.363], [8.786, 9.761, 6.808], [3.628, 5.413, 9.488], [6.623, 9.384, 8.232], [3.448, 2.837, 8.977], [7.683, 5.137, 8.638], [3.563, 8.517, 11.006], [4.848, 4.446, 7.36], [6.923, 8.059, 5.882], [3.56, 4.6, 5.107], [10.343, 5.988, 9.396], [4.992, 4.503, 11.614], [0.083, 6.417, 7.871], [1.673, 9.988, 9.319], [8.781, 2.547, 7.832], [7.258, 8.106, 10.558], [2.508, 4.575, 11.742], [1.769, 9.349, 13.252], [3.138, 9.395, 12.309], [0.452, 0.403, 5.704], [0.665, 2.712, 11.779], [10.4, 6.648, 6.261], [6.131, 1.59, 6.385], [0.606, 4.618, 9.881], [8.984, 7.459, 12.442], [1.228, 3.154, 5.31], [0.945, 4.276, 11.448], [7.602, 1.926, 6.944], [0.953, 1.858, 6.271], [0.228, 7.157, 10.439], [5.069, 4.354, 5.754], [8.766, 5.773, 9.636], [4.897, 9.11, 10.31], [7.157, 2.853, 11.48], [2.431, 1.623, 6.88], [10.278, 2.245, 7.325], [0.264, 1.117, 11.667], [7.908, 1.574, 10.743], [3.51, 1.493, 8.073], [5.62, 2.829, 5.433], [5.017, 1.381, 7.539], [7.411, 7.293, 12.005], [6.547, 4.354, 11.176], [8.871, 6.285, 5.775], [3.74, 5.398, 11.102], [0.867, 0.495, 10.299], [7.275, 6.494, 6.116], [7.262, 5.64, 11.832], [10.468, 7.014, 12.041], [2.263, 4.556, 7.371], [8.531, 4.134, 7.7], [6.924, 0.309, 10.461], [10.399, 9.663, 6.637], [6.222, 5.468, 5.361], [3.064, 0.186, 8.882], [0.998, 7.959, 12.826], [7.186, 9.444, 6.697], [2.156, 9.34, 14.776], [3.789, 9.836, 23.715], [7.501, 8.765, 19.297], [9.153, 7.635, 19.649], [9.025, 2.19, 21.713], [7.285, 7.396, 23.669], [7.291, 9.839, 23.717], [5.536, 3.438, 23.297], [5.566, 2.379, 19.587], [7.288, 0.779, 22.192], [5.585, 3.782, 18.092], [7.209, 0.93, 20.034], [3.786, 2.144, 23.664], [2.008, 3.069, 16.41], [3.791, 6.024, 22.191], [9.038, -0.34, 21.903], [9.342, 3.94, 18.652], [3.785, 4.587, 23.723], [8.563, 1.21, 17.833], [2.031, 2.184, 21.712], [0.291, 4.583, 23.727], [9.033, 7.438, 21.712], [5.54, -0.339, 21.9], [7.505, 4.713, 16.419], [0.26, 8.739, 19.433], [3.8, 6.304, 20.045], [2.124, 2.231, 19.624], [7.303, 6.308, 20.047], [3.51, 4.292, 16.51], [5.54, 8.689, 23.289], [5.534, 2.187, 21.709], [3.854, 4.966, 18.446], [7.286, 4.588, 23.727], [8.9, 2.185, 19.546], [3.784, 8.825, 19.899], [0.281, 2.141, 23.668], [9.035, 3.438, 23.302], [5.564, 7.645, 19.537], [5.54, 4.908, 21.907], [3.762, 0.965, 20.053], [7.288, 6.027, 22.197], [1.666, 3.827, 18.562], [5.365, 9.002, 17.935], [2.042, 8.686, 23.29], [0.292, 6.021, 22.195], [7.082, -0.204, 18.035], [5.461, 1.053, 17.986], [2.047, 7.433, 21.705], [7.28, 2.145, 23.67], [3.795, 7.394, 23.663], [9.039, 4.911, 21.915], [2.03, 7.735, 19.512], [3.788, 0.775, 22.19], [0.251, 5.253, 18.087], [0.314, 6.21, 20.032], [9.086, 6.511, 17.958], [0.284, 1.426, 19.993], [0.296, 7.392, 23.662], [7.264, 3.463, 19.841], [2.039, 4.906, 21.905], [9.039, 8.69, 23.295], [2.468, 1.397, 17.741], [5.518, 6.253, 18.117], [0.289, 9.833, 23.72], [7.344, 4.944, 18.38], [3.824, -0.284, 18.407], [3.821, 3.492, 19.837], [2.036, -0.342, 21.901], [0.287, 0.773, 22.194], [2.037, 3.437, 23.297], [2.106, 2.26, 14.717], [5.541, 7.436, 21.705], [2.402, 8.983, 17.757], [0.479, 4.393, 16.262], [0.69, 10.056, 16.643], [8.728, 1.091, 15.377], [5.739, 3.28, 15.704], [7.502, 9.723, 16.159], [3.609, 1.97, 13.076], [9.117, 4.249, 14.666], [8.093, 7.356, 15.538], [5.674, 9.762, 14.284], [3.421, 7.425, 15.895], [2.108, 6.338, 18.009]]}, "run_times": ["melt and quench of 2 cells with the learned potential PET-MAD, 64 runs (156 atoms): 1,839 to 5,260 s each on 4 vCPUs (AMD EPYC, Intel Xeon).", "r²SCAN relaxation, 122 runs (156 atoms): 89 to 1,435 s each on 16 vCPUs (AMD EPYC, Intel Xeon).", "HSE06 single point, 4 runs (156 atoms): 441 to 870 s each on 16 vCPUs (AMD EPYC, Intel Xeon)."]}